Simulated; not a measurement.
{"formula": "DySe", "space_group": "Fm-3m", "property": "plasma frequency and Fermi velocity", "method": {"name": "r²SCAN", "program": "Our DFT code and BoltzTraP2 26.3.1", "known_error": "In our tests on 28 metals, its plasma frequencies missed the measured ones by 13% in the median and were mostly too high, most of all in the magnets Fe and FeSn, at 1.7 and 2.6 times the measured."}, "notes": ["BoltzTraP2 interpolated the bands from 145 irreducible k-points. The sums over the Fermi surface are at 300 K, without spin–orbit coupling. The plasma frequency is Drude's, unscreened. All electrons are taken to have one mean free path λ, which isn't calculated. Correlations that make electrons heavier are left out.", "The remaining notes are on the crystal's structure and ground state.", "Dy is calculated as trivalent, with its 4f electrons held in the core, so their moment and levels are left out. Its PAW file is pslibrary's, regenerated with an added f projector that was set by agreement with VASP."], "caution": "The crystal's structure or ground state is in some doubt; see the notes after the results.", "structure": {"cell": {"a": 5.732}, "sites": [["Dy", "4a", 0, 0, 0], ["Se", "4b", 0.5, 0.5, 0.5]], "relaxed_in": "r²SCAN", "starting_structure": "a calculated one from the Materials Project"}, "values": {"plasma_frequency_eV": 6.75, "rms_fermi_velocity_1e5_m_per_s": 9.31, "resistivity_times_mean_free_path_1e-16_ohm_m2": 10.6}, "ground_state": {"method": "r²SCAN", "program": "our DFT code", "energy_above_hull_meV_per_atom": 0, "magnetic_order_without_4f_moments": "none"}, "notes_on_the_results": {"notes": ["The remaining notes are on the crystal's structure and ground state.", "Learned potentials relaxed some other structures of this formula and put them higher, and DFT didn't calculate them, so one may still be lower."]}, "run_times": {"this_property": ["Our DFT code, r²SCAN single point with band energies, 3 runs (2 atoms, 1,024 k-points): from 5 s (bands at 72 k-points) to 7 s (bands at 320 k-points) on 4 vCPUs (AMD EPYC), summing to 18 s.", "BoltzTraP2, band interpolation and Boltzmann transport, 2 runs (2 atoms, 3 bands): 7 s (145 irreducible k-points) and 8 s (72 irreducible k-points) on 4 vCPUs (AMD EPYC).", "Together these used 2.2 vCPU-minutes."]}}